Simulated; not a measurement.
{"formula": "Fe6Ni5Ir", "space_group": "Cmmm", "property": "magnetocrystalline anisotropy and orbital moments", "method": {"name": "r²SCAN with spin–orbit coupling, in the projected form, by second variation, summed by tetrahedra, without the spins' canting", "program": "dft", "known_error": "On 20 ferromagnetic metals in our tests, given their measured structures and orders, it had the measured easy direction for 16 and the anisotropy constant within a factor of two for 10, but another order can reverse its sign. r²SCAN has no unique form for spins that can tilt. On 60 random magnets with small cells, in the DFT code but with smearing, older PAW data and coarser k-meshes, the spin–orbit part in its multicollinear form, which we trust less, differed from the projected form's by a median of 21%, and had the other sign for 6."}, "notes": ["The anisotropy field is 2K/M, the magnetic hardness is √(K/μ₀M²), and the bound on the energy product is for a coercivity as large as that field.", "With so heavy an element, second variation can be a third off a self-consistent result.", "The anisotropy is for 0 K, and includes the dipolar energy. We haven't tested the orbital moments against measurements.", "An element's sites are numbered as they come in the structure.", "The remaining notes are on the crystal's structure and ground state.", "r²SCAN puts the magnetic metals Cr, Fe and Co too low in energy beside many of their compounds, so one that has been made can seem unstable, most of all where that element is among its competing phases.", "r²SCAN can give a metal moments that are too large, or that the real one lacks, and can choose the wrong order."], "structure": {"cell": {"a": 3.631, "b": 10.815, "c": 7.08}, "sites": [["Fe", "4k", 0, 0, 0.242], ["Fe", "8n", 0, 0.3307, 0.2461], ["Ni", "2b", 0.5, 0, 0], ["Ni", "4i", 0, 0.1669, 0], ["Ni", "4j", 0, 0.1707, 0.5], ["Ir", "2c", 0.5, 0, 0.5]], "relaxed_in": "r²SCAN", "starting_structure": "a calculated one from the Alexandria database"}, "values": {"anisotropy_constant_MJ_per_m3": 2.05, "anisotropy_energy_meV_per_magnetic_atom": 0.16, "easy_axis": "c", "hard_axis": "b", "direction_is_clear_of_the_k_point_error": true, "anisotropy_field_T": 2.9, "magnetic_hardness_parameter": 0.89, "bound_on_the_energy_product_kJ_per_m3": 645, "spin_magnetisation_T": 1.8, "orbital_moments_μB": {"spins along c": {"Fe1": 0.068, "Fe2": 0.058, "Ni1": 0.048, "Ni2": 0.044, "Ni3": 0.032, "Ir": 0.052}, "spins along a": {"Fe1": 0.065, "Fe2": 0.059, "Ni1": 0.042, "Ni2": 0.045, "Ni3": 0.044, "Ir": 0.037}}}, "ground_state": {"method": "r²SCAN", "program": "dft", "energy_above_hull_meV_per_atom": 38, "magnetic_order": "ferromagnetic"}, "notes_on_the_results": {"notes": ["Spin–orbit coupling is added to the collinear state by second variation. In r²SCAN the spin moments within atomic spheres are Fe1 3.03, Fe2 2.98, Ni1 0.82, Ni2 0.83, Ni3 0.74, Ir 0.57 μB. The magnetic atoms are taken to be those of Fe1, Fe2, Ni1, Ni2 and Ni3.", "The easiest direction is c. Spins along a cost 0.162 meV per magnetic atom more, and along b, the hardest, 0.177. The barrier between the first two is K = 2.05 MJ/m³, to within about 0.08 from the k-points and how they are summed.", "In meV per magnetic atom, the energy along a less that along c is made of +0.181 from spin–orbit coupling in second variation with smearing, +0.000 from removing the smearing and −0.019 from the dipolar fields between the atoms (without a sample's shape). Half the change in each element's spin–orbit energy is Fe −0.026, Ni +0.012, Ir +0.171. That splits what two elements cause together equally between them, and would add up to the first part if second order were exact.", "Orbital moments are means over a site's atoms, projected on orthogonalised (Löwdin) atomic orbitals, in second variation, and positive where parallel to the atom's spin.", "The dipolar part is summed over the spin density of the run without spin–orbit coupling. It leaves out each atom's field on itself, taking an atom to be all the points that lie nearest to it. With touching spheres as the atoms, it would be −0.018 meV per magnetic atom, in place of −0.019.", "In its projected form, r²SCAN sees the spin density only along the direction that is being tested, so a tilt of the spins away from that direction has no exchange field. Symmetry lets the spins cant when they lie along some of these directions. The projected form leaves out the energy of that canting, which can exceed the whole anisotropy, and reverse its sign.", "The finest k-mesh has 8,100 points. The directions' energies are summed on it by tetrahedra, which have no smearing but converge more slowly with the k-mesh. The density, the spin and orbital moments and the elements' shares have a Gaussian smearing of 0.1 eV. The PAW data and the cutoff, of 627 eV, are the defaults of the DFT code."]}, "run_times": {"this_property": ["r²SCAN single point (12 atoms, 300 k-points, spin-polarised): 37 s on 8 vCPUs (Intel Xeon).", "NumPy and SciPy, dipolar sum over the spin density: 7 s on 8 vCPUs (Intel Xeon).", "r²SCAN single point with force-theorem magnetic anisotropy, continued from the converged state, 2 runs (12 atoms, 300 k-points, spin-polarised): 9.0 min (2,400-point k-mesh for the non-self-consistent bands) and 22 min (8,100-point k-mesh for the non-self-consistent bands) on 8 vCPUs (Intel Xeon).", "Together these used 4.2 vCPU-hours."]}}